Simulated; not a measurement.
{"formula": "CuSn3As4", "space_group": "Pmn2_1", "property": "Mössbauer parameters", "of": {"nucleus": "119Sn"}, "method": {"name": "r²SCAN+rVV10", "program": "dft", "known_error": "In our tests its isomer shifts missed 27 measured ones by 0.12 mm/s on average, and its splittings were typically a quarter off, and too large for tin(II)."}, "notes": ["The parameters are for atoms at rest. Velocities are for the γ ray of 23.87 keV. The splitting has the sign of eQVzz, for the excited level's tabulated quadrupole moment Q of −132 mb (Stone, IAEA, INDC(NDS)-0833, 2021). A site's number counts its element's sites in the structure's order.", "The isomer shift is against CaSnO₃ or SnO₂, from the density at the nucleus by a straight line that is fitted to the measured shifts of 27 sites. How well it ranks similar crystals hasn't been tested.", "Spin–orbit coupling is left out, which can move the gradients at and beside Sn. In our tests it moved some heavy elements' by next to nothing, and Bi's in Bi₂Se₃ by over half."], "values": {"sites": {"Sn1": {"isomer_shift_mm_per_s": 2.16, "quadrupole_splitting_mm_per_s": 0.05, "Vzz_1e21_V_per_m2": -0.58, "asymmetry": 0.17, "Vzz_axis": "at 21° to its shortest bond (to As)"}, "Sn2": {"isomer_shift_mm_per_s": 2.09, "quadrupole_splitting_mm_per_s": 0.23, "Vzz_1e21_V_per_m2": -2.58, "asymmetry": 0.75, "Vzz_axis": "at 38° to its shortest bond (to As)"}}, "mean_isomer_shift_mm_per_s": 2.11}, "structure": {"cell": {"a": 8.894, "b": 6.991, "c": 6.755}, "sites": [["Cu", "2a", 0, 0.1741, 0], ["Sn", "2a", 0, 0.8147, 0.4931], ["Sn", "4b", 0.2492, 0.3257, 0.492], ["As", "2a", 0, 0.1695, 0.3492], ["As", "2a", 0, 0.8538, 0.886], ["As", "4b", 0.226, 0.313, 0.8833]], "relaxed_in": "r²SCAN+rVV10", "starting_structure": "a calculated one from the Alexandria database"}, "ground_state": {"method": "r²SCAN+rVV10", "program": "dft", "energy_above_hull_meV_per_atom": 68, "magnetic_order": "none"}, "notes_on_the_results": {"notes": ["By Löwdin's projections, Sn1's valence shell holds 1.44 s and 2.19 p electrons, of which the p orbital along the axis of Vzz holds 0.72 electrons, and the two across it 0.73 each on average; Sn2's valence shell holds 1.40 s and 2.22 p electrons, of which the p orbital along the axis of Vzz holds 0.76 electrons, and the two across it 0.73 each on average. These counts move charge from anions to cations, so they compare only between sites with like neighbours, and to about 0.03 electron. In our tests an imbalance of under 0.2 electron followed the gradient poorly. In a few test crystals an s electron was worth about +3.6 mm/s of shift, and a p electron −0.4."]}, "run_times": {"this_property": ["r²SCAN+rVV10 single point with electric field gradients, 2 runs (16 atoms): 52 s (200 k-points) and 1.7 min (480 k-points) on 16 vCPUs (Intel Xeon).", "r²SCAN+rVV10 single point (16 atoms, 200 k-points): 31 s on 16 vCPUs (AMD EPYC).", "Together these used 49 vCPU-minutes."]}}